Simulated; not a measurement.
{"formula": "Ca2Pt4GeSi3", "space_group": "P-4m2", "property": "optical response and colour of a metal", "method": {"name": "r²SCAN", "program": "dft", "known_error": "In our tests on 21 metals, its reflectance near 633 nm missed the measured one by 4 percentage points in the median, but by 19 to 28 in copper, TiN and AuAl₂, and in an earlier test by 38 in VN."}, "notes": ["The spectrum is that of independent particles, without local fields or spin–orbit coupling. The free electrons' damping isn't calculated, but taken as 0.1 eV. The transitions between bands are smeared by 0.1 eV, and their lifetimes, which would smooth peaks and dips, are left out.", "A reflectance is a flat surface's at normal incidence, and the colour is that of its mirror reflection in daylight. They and ε are means over polarisations. The film is free-standing and has that mean ε, and the sunlight is AM1.5G. The sphere is far smaller than the wavelength, and a value for a range is a mean over photon energy.", "The lowest plasmon is taken as the first energy at which ε₁ rises through zero with an ε₂ under 2, or under 5 if that zero is sharp. The strongest peak of energy loss can lie far higher. Over 8 eV ε₁ often grazes zero, so the plasmon can be many eV wide, and another zero could have counted. Its energy hasn't been tested against measurement."], "structure": {"cell": {"a": 4.223, "c": 9.932}, "sites": [["Ca", "2g", 0, 0.5, 0.2528], ["Pt", "1a", 0, 0, 0], ["Pt", "1b", 0.5, 0.5, 0], ["Pt", "2g", 0, 0.5, 0.6313], ["Ge", "1c", 0.5, 0.5, 0.5], ["Si", "1d", 0, 0, 0.5], ["Si", "2g", 0, 0.5, 0.872]], "relaxed_in": "r²SCAN", "starting_structure": "a calculated one from the Alexandria database"}, "values": {"unscreened_plasma_energy_of_free_electrons_eV": 4.93, "least_unscreened_plasma_energy_over_polarisations_eV": 2.14, "polarisation_of_plasmon_and_onset": "across c", "lowest_plasmon_eV": 17.89, "interband_onset_eV": null, "reflectance_percent": {"450 nm": 47, "550 nm": 62, "633 nm": 69, "650 nm": 69}, "permittivity_at_633_nm": {"ε1": -12, "ε2": 13}, "interband_ε2": {"0.5 eV": 42, "0.75 eV": 59, "1 eV": 46, "1.25 eV": 31, "1.5 eV": 23, "2 eV": 12, "3 eV": 6.7, "5 eV": 6.4}, "plasmonic_quality_−ε1/ε2_at_633_nm": 0.9, "colour_CIELAB": {"L*": 83, "a*": 0, "b*": 13, "C*": 13}, "sunlight_absorbed_by_an_opaque_piece_percent": 34, "daylight_through_a_10_nm_film_percent": 37, "width_of_hyperbolic_range_eV": 0.17, "absorption_of_a_small_sphere_in_water_um2_per_um3": {"400 to 700 nm": 29, "700 to 1350 nm": 4.5}, "mean_interband_ε2_from_800_to_2500_nm": 42}, "ground_state": {"method": "r²SCAN", "program": "dft", "energy_above_hull_meV_per_atom": 8, "magnetic_order": "none"}, "notes_on_the_results": {"notes": ["The free electrons' plasma energy is 4.93 eV (5.8 across c and 2.1 along c). The plasmon is given for light polarised across c, where the crystal conducts best. That polarisation's ε₁ first rises through zero at 3.54 eV, but with an ε₂ of 6.1 that is too damped to count as a plasmon. The lowest zero that is sharp, or has little loss, is the plasmon at 17.89 eV.", "Up to 8 eV, the mean ε₂ of the transitions between bands has local peaks of 61 at 0.8 eV and 7.0 at 6.6 eV. For light polarised across c, the ε₂ of the transitions between bands is already over 1 at 0.3 eV, the lowest energy that is looked at, so no onset is given. A clear window, in which it stays under 1 just above the plasmon, is looked for only where the plasmon lies under 5 eV.", "At 633 nm, depending on the polarisation, it reflects 67% across c and 73% along c, a contrast of 6 points.", "Between 0.5 and 5 eV, a small sphere of it in water absorbs with its most prominent peak at 3.24 eV, where its cross-section for each volume is 51 μm² per μm³ and ε is −0.93 + 3.8i for the polarisation that absorbs most. The sphere's plasmon needs ε₁ near −3.5 and a small ε₂.", "From 0.36 eV to 0.53 eV the crystal is hyperbolic: ε₁ is negative for one polarisation and positive for another, and in both larger in size than ε₂. The loss matters least at 0.44 eV, where ε is −143 + 72i across c and 70 + 53i along c. Its lower end is set by the positive ε₁, and just beyond it ε is 50 + 50i along c. Its upper end is set by the positive ε₁, and just beyond it ε is 75 + 76i along c."]}, "run_times": {"this_property": ["r²SCAN single point with independent-particle optics (10 atoms, 300 k-points, 75-point k-mesh for the optics, 146 bands, k·p interpolation between the k-points): 95 s on 4 vCPUs (AMD EPYC)."]}}